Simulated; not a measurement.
{"formula": "BaPb2IF5", "space_group": "P4/nmm", "property": "electronic permittivity and Born charges", "method": {"name": "HSE06 perturbation theory, with the ions held, on the structure from r²SCAN", "program": "dft", "known_error": "In our tests of HSE06 on 19 crystals without moments, the electronic permittivity was typically 2% from the measured one, and at worst 35% too low."}, "notes": ["The indices and the reflectance, at normal incidence, hold well below the gap and above the vibrations, and the polarisability is by Clausius and Mossotti's relation. A single permittivity is a mean over directions, and the single index and the reflectance follow from the mean electronic permittivity. The principal indices are listed lowest first, and the birefringence is their spread.", "Tensors have x along a and y in the plane of a and b, and a Born tensor is that of the atom at its site's listed position, with a row for each direction of the field. An element's sites are numbered in the structure's order.", "The structure's stability wasn't tested in HSE06.", "The values leave out spin–orbit coupling.", "The remaining notes are on the crystal's structure and ground state.", "Without spin–orbit coupling, the gap in r²SCAN of a halide of Tl or Pb is typically about 10% too narrow.", "With spin–orbit coupling a gap in r²SCAN is usually too narrow, so it needn't be nearer the real one than the gap without."], "caution": "Some of these results are doubtful; see the notes after them.", "structure": {"origin_choice": 2, "cell": {"a": 6.05, "c": 10.006}, "sites": [["Ba", "2a", 0.75, 0.25, 0], ["Pb", "2c", 0.25, 0.25, 0.2629], ["Pb", "2c", 0.25, 0.25, 0.6961], ["I", "2b", 0.75, 0.25, 0.5], ["F", "2c", 0.25, 0.25, 0.0344], ["F", "8j", 0.0141, 0.0141, 0.8222]], "relaxed_in": "r²SCAN", "starting_structure": "a calculated one from the Materials Project"}, "values": {"electronic_permittivity": 3.69, "refractive_index": 1.92, "principal_refractive_indices": [1.835, 1.964, 1.964], "birefringence": 0.129, "reflectance_below_the_gap": 0.1, "electronic_polarisability_Å3_per_formula_unit": 20.7, "electronic_permittivity_tensor": [[3.86, 0, 0], [0, 3.86, 0], [0, 0, 3.37]], "born_charges_e": [{"site": "Ba", "mean": 2.94, "tensor": [[2.69, 0, 0], [0, 2.69, 0], [0, 0, 3.44]]}, {"site": "Pb1", "mean": 3.32, "tensor": [[3.38, 0, 0], [0, 3.38, 0], [0, 0, 3.2]]}, {"site": "Pb2", "mean": 3.48, "tensor": [[3.71, 0, 0], [0, 3.71, 0], [0, 0, 3.01]]}, {"site": "I", "mean": -1.6, "tensor": [[-1.82, 0, 0], [0, -1.82, 0], [0, 0, -1.16]]}, {"site": "F1", "mean": -1.51, "tensor": [[-1.14, 0, 0], [0, -1.14, 0], [0, 0, -2.26]]}, {"site": "F2", "mean": -1.66, "tensor": [[-1.71, -0.72, 0.15], [-0.72, -1.71, 0.15], [0.15, 0.15, -1.56]]}]}, "ground_state": {"method": "r²SCAN", "program": "dft", "energy_above_hull_meV_per_atom": 0, "magnetic_order": "none"}, "notes_on_the_results": {"notes": ["Those differ slightly, which adds to the error of any difference between the runs, and can by itself fail a check.", "The field's k-mesh was a little too coarse. So HSE06's response is corrected by two thirds of the change that r²SCAN shows from that mesh to a converged one, since HSE06's electronic permittivity changed by about that share in our tests. Uncorrected, the mean electronic permittivity is 3.62."]}, "run_times": {"this_property": ["HSE06 single point (18 atoms, 8 k-points): 15 s on 16 vCPUs (AMD EPYC).", "HSE06 DFPT permittivity and Born charges with their ground state (18 atoms, 8 k-points): 6.4 min on 16 vCPUs (AMD EPYC).", "r²SCAN DFPT permittivity and Born charges with their ground state (18 atoms, 8 k-points): 86 s on 4 vCPUs (AMD EPYC).", "r²SCAN DFPT permittivity and Born charges with their ground state (18 atoms, 36 k-points, further k-points of its own for the field's response): 23 s on 16 vCPUs (AMD EPYC).", "Together these used 2.0 vCPU-hours."]}}